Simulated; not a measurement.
{"formula": "ZnBeSe2", "space_group": "Pna2_1", "property": "Bader charges", "method": {"name": "r²SCAN, with Bader's analysis of the density", "program": "our DFT code", "known_error": "In our tests on over 100 crystals, our DFT code's and VASP's mean charges of an element differed by 0.01 e in the median, and by about 0.3 e at most, in perchlorates, where our DFT code's match a calculation with all the electrons."}, "notes": ["A Bader charge is not an oxidation state: in a salt it's usually smaller, and in an alloy it also counts how the atoms share the space.", "Our own script averages the atoms' charges, and gives any maximum of the density on a bond between two like atoms of a non-metal or metalloid to those atoms.", "The remaining notes are on the crystal's structure and ground state.", "The gap in r²SCAN is typically 20 to 30% too narrow, by our tests."], "structure": {"cell": {"a": 6.584, "b": 7.651, "c": 6.283}, "sites": [["Zn", "4a", 0.0872, 0.1239, 0], ["Be", "4a", 0.0776, 0.6255, 0.0015], ["Se", "4a", 0.0683, 0.6108, 0.6435], ["Se", "4a", 0.0976, 0.1392, 0.6108]], "relaxed_in": "r²SCAN", "starting_structure": "a calculated one from the Alexandria database"}, "values": {"mean_charges_e": {"Zn": 0.83, "Be": 1.64, "Se": -1.23}, "mean_basin_volumes_Å3": {"Zn": 14.2, "Be": 2.4, "Se": 31.3}}, "ground_state": {"method": "r²SCAN", "program": "our DFT code", "energy_above_hull_meV_per_atom": 13, "magnetic_order": "none"}, "run_times": {"this_property": ["Our DFT code, r²SCAN single point with Bader charges (16 atoms, 120 k-points): 32 s on 4 vCPUs (AMD EPYC)."]}}